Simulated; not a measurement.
{"formula": "KAgLa2Br8", "space_group": "P2/m", "property": "effective masses", "method": {"name": "r²SCAN+rVV10 without spin–orbit coupling or phonons, as the bare bands' conductivity masses, averaged over each edge's carriers at 300 K", "program": "The DFT code and BoltzTraP2 26.3.1"}, "notes": ["A carrier's mass is the harmonic mean over directions.", "The distance to the next band is the least at one k-point, among the states within 0.1 eV of the edge.", "A density-of-states mass gives the effective density of states at 300 K, and can lie under the conductivity mass where a band isn't parabolic.", "Values are capped at 50 mₑ. A heavier mass is only rough, and the interpolation's noise can make it far too light.", "The remaining notes are on the crystal's structure and ground state.", "r²SCAN+rVV10 puts Cu's and Ag's filled d levels too high, so such a compound's gap is typically 1 to 2 eV too narrow, and can close."], "caution": "Some of these results are doubtful; see the notes after them.", "structure": {"cell": {"a": 6.761, "b": 9.046, "c": 6.958, "beta": 93.05}, "sites": [["K", "1a", 0, 0, 0], ["Ag", "1b", 0, 0.5, 0], ["La", "2l", 0.5, 0.2574, 0.5], ["Br", "2m", 0.2628, 0, 0.6307], ["Br", "2n", 0.2545, 0.5, 0.6504], ["Br", "4o", 0.2517, 0.2767, 0.1506]], "relaxed_in": "r²SCAN+rVV10", "starting_structure": "a calculated one from the Alexandria database"}, "values": {"electron_mass_mₑ": 20, "electron_masses_by_direction_mₑ": {"at 5° from [10−1]": 13, "along b": 18, "at 3° from [101]": "over 50"}, "electron_density_of_states_mass_mₑ": 10, "effective_density_of_conduction_states_at_300_K_per_cm3": 8.3e+20, "conduction_bottom_at": "Γ", "distance_to_the_next_conduction_band_eV": 0.08, "hole_mass_mₑ": 2.3, "hole_masses_by_direction_mₑ": {"at 2° from [101]": 0.8, "along b": 33, "along [10−1]": 36}, "hole_density_of_states_mass_mₑ": 5.3, "effective_density_of_valence_states_at_300_K_per_cm3": 3.1e+20, "valence_top_at": "Γ", "distance_to_the_next_valence_band_eV": 0.54}, "ground_state": {"method": "r²SCAN+rVV10", "program": "dft", "energy_above_hull_meV_per_atom": 109, "magnetic_order": "none"}, "notes_on_the_results": {"notes": ["Electrons, whose edge lies at Γ: 13.2 mₑ at 5° from [10−1], 18.2 along b and 54 at 3° from [101], with a harmonic mean of 20.1. Their density-of-states mass, with all bands and valleys, is 10.3 mₑ. At the edge's own wavevector, the next band lies 0.13 eV higher. Among the states within 0.1 eV of the edge, that vertical distance falls to about 0.08 eV."], "on_the_method": {"known_error": "We have no test on bands as narrow as its electrons', whose masses depend strongly on the functional, and whose real carriers often hop as small polarons, while in our tests the holes' masses of nine semiconductors were 13% off HSE06's."}}, "run_times": {"this_property": ["r²SCAN+rVV10 single point with band energies, 5 runs (12 atoms, 24 k-points): from 12 s (bands at 44 k-points) to 36 s (bands at 320 k-points) on 16 vCPUs, summing to 1.8 min.", "BoltzTraP2, band interpolation and Boltzmann transport (12 atoms, 16 bands, 556 irreducible k-points): 7 s on 4 vCPUs (AMD EPYC).", "Together these used 29 vCPU-minutes."]}}